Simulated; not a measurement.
{"title": "Diffusion of Ir through RhSi, by Rh vacancies", "series": ["Guests in RhSi, on the Rh site", "Ir in silicides, on a metal's site"], "method": "Plane-wave PAW DFT in our DFT code, in a neutral periodic cell of the ideal crystal, of fixed size, at 0 K, with no zero-point energy or spin–orbit coupling. The learned potential PET-OMat-S 1.0 proposed starting structures, and gives none of the values. r²SCAN relaxed them with quicker settings: a 2×2×2 k-mesh, a smearing of 0.2 eV, coarser grids, larger cores for a host's late metals, and plane waves that fade out around 390 eV. r²SCAN's energies are single points at those structures, on a 6×6×5 mesh (interpolated from a coarser one) with that cutoff at 570 eV and a search for lower electronic and magnetic states, and are extrapolated from a smearing of 0.1 eV to none. PBEsol, RPBE and optB86b-vdW gave single points on the coarse mesh, with spin only where r²SCAN has moments and with those structures stretched to each one's own lattice, and take r²SCAN's correction for the mesh. As a second code, VASP repeated r²SCAN's single points on the coarse mesh, at 600 eV and with its own PAW datasets, and takes the same correction. It's left out where its run seems to have lost the guest's moment, or didn't converge.", "search": "The potential found 14 forms and tried 64 paths between them. r²SCAN then made 22 relaxations, screened the saddles that could matter by single points, and made 14 climbing-image elastic bands, from bent starts. No saddle's vibrations were calculated. The search allows one vacancy, within 5.2 Å of the guest, and at most one host atom on a wrong site, so it leaves out clusters of vacancies. This is diffusion through the perfect lattice, while in a real film grain boundaries are often much faster.", "definitions": "The migration barrier is the highest saddle of the lowest path found on which the guest can travel without end, over the defect's lowest form. The pair has to travel as a whole, so the vacancy must also get round the guest, or leave it and come back. A binding energy is positive where the two attract. The activation energies are the highest saddle over the lone guest on its site, with and without the cost of making the vacancy, and hold at low temperature while few guests are paired. But where a vacancy costs less than the binding energy, most guests on these sites are paired in equilibrium, so the one with equilibrium vacancies counts from the pair, and equals the migration barrier. Clusters aren't allowed for. A guest that prefers another sort of site has to pay that difference too. A removed host atom goes to a reservoir at either of two limits. Each is where the host meets that pure element (face-centred cubic Rh; diamond-cubic Si) or, if that comes first, where the other element's vacancies cost nothing. Each method has its own limits, which are named as in r²SCAN. These are outer bounds, which ignore antisites, the host's other compounds and any that the guest would form. A relaxation volume is by how much the defect would swell the crystal at a fixed shape (which the bulk modulus also assumes), and directions are on the conventional cell's three axes.", "known_errors": "Against measurements, the main method's activation energies with equilibrium vacancies, taken at a pure element's chemical potential or midway between the two and not at these records' narrower limits, were 51% off on average (2.25 eV, and at worst 101% too high, for Mo in MoSi₂) for 10 cases in TiC, ZrC, NbC, NiAl, MoSi₂, TiSi₂, CoSi₂ and TiN, and 9 were too high. That misses our mark for the values. The other functionals erred alike. The cell's size and the search's limits explain a part. The rest, which wasn't tested, is probably that real samples are off stoichiometry, and diffuse by clusters of defects or along boundaries. So diffusion in a real film may be many decades faster. The barrier wasn't checked apart from the other terms. In tests, a final mesh 1.6 times as dense moved 9 barriers by 0.01 eV on average (0.4% of their size, and 0.03 eV at most), and 21 vacancies' formation energies by 0.03 eV on average (1.4% of their size, and 0.13 eV at most). Cells of twice the size moved 14 barriers by 0.09 eV on average (3.0% of their size, and 0.39 eV at most), and 12 vacancies' formation energies by 0.07 eV on average (2.3% of their size, and 0.29 eV at most). VASP in our DFT code's place moved 7 barriers by 0.01 eV on average (0.3% of their size, and 0.02 eV at most), and 4 vacancies' formation energies by 0.01 eV on average (0.3% of their size, and 0.02 eV at most). The search can miss a lower path or form. Of 53 routes that a test searched again, twice as hard and with other potentials, 4 ended with a saddle or a resting form over 0.1 eV lower, and 2 with one that much higher, by up to 23% of the barrier. Binding energies are less sure in proportion. The denser mesh moved 7 of them by 0.03 eV on average (9% of their size, and 0.06 eV at most), and the larger cells moved 10 by 0.04 eV (10%, and 0.14 eV at most).", "host": {"name": "RhSi", "structure": "MnP type", "space_group": "Pnma (62)", "r²SCAN lattice constants, Å": [5.545, 3.092, 6.376], "r²SCAN bulk modulus, GPa": 218, "supercell": "96 sites, at least 11.26 Å from their images", "formation energy, eV per atom": {"r²SCAN": -0.85, "PBEsol": -0.89, "RPBE": -0.79, "optB86b-vdW": -0.78, "r²SCAN in VASP": -0.84}, "r²SCAN mean Bader charges, e": {"Rh": -0.81, "Si": 0.81}, "r²SCAN chemical potentials, in eV from the pure elements'": {"Rh-rich": {"Rh": 0.0, "Si": -1.69}, "Si-rich": {"Rh": -1.69, "Si": 0.0}}}, "values": {"migration barrier, eV": {"r²SCAN": 3.08, "PBEsol": 3.0, "RPBE": 2.75, "optB86b-vdW": 2.85, "r²SCAN in VASP": 3.08}, "vacancy's formation energy, eV": {"against pure Rh": {"r²SCAN": 2.96, "PBEsol": 2.87, "RPBE": 2.72, "optB86b-vdW": 2.73, "r²SCAN in VASP": 2.96}, "Rh-rich": {"r²SCAN": 2.96, "PBEsol": 2.87, "RPBE": 2.72, "optB86b-vdW": 2.73, "r²SCAN in VASP": 2.96}, "Si-rich": {"r²SCAN": 1.27, "PBEsol": 1.1, "RPBE": 1.14, "optB86b-vdW": 1.16, "r²SCAN in VASP": 1.28}}, "activation energy with equilibrium vacancies, eV": {"Rh-rich": {"r²SCAN": 5.88, "PBEsol": 5.77, "RPBE": 5.34, "optB86b-vdW": 5.45, "r²SCAN in VASP": 5.89}, "Si-rich": {"r²SCAN": 4.19, "PBEsol": 4.0, "RPBE": 3.76, "optB86b-vdW": 3.88, "r²SCAN in VASP": 4.2}}, "binding energy of the lowest pair, eV": {"r²SCAN": 0.16, "PBEsol": 0.11, "RPBE": 0.14, "optB86b-vdW": 0.14, "r²SCAN in VASP": 0.16}, "activation energy at a fixed concentration of vacancies, eV": {"r²SCAN": 2.92, "PBEsol": 2.89, "RPBE": 2.62, "optB86b-vdW": 2.71, "r²SCAN in VASP": 2.92}, "r²SCAN binding energy of a pair 4.1 Å apart, partly with the quicker settings, eV": 0.01, "the path's highest hop that moves the guest": {"in which": "the guest moves 2.69 Å", "its top over the lowest pair, eV": {"r²SCAN": 3.08, "PBEsol": 3.0, "RPBE": 2.75, "optB86b-vdW": 2.85, "r²SCAN in VASP": 3.08}}, "directions": "That barrier is for travel along [1 0 0] or any equivalent. A vacancy that goes further than 5.2 Å from the guest wasn't tried, and might open more directions at that barrier.", "migration barrier within the (0 0 1) plane or any equivalent (an upper bound), eV": {"r²SCAN": 3.34, "PBEsol": 3.3, "RPBE": 2.99, "optB86b-vdW": 3.12, "r²SCAN in VASP": 3.35}, "migration barrier in all three dimensions (an upper bound), eV": {"r²SCAN": 3.88, "PBEsol": 3.76, "RPBE": 3.49, "optB86b-vdW": 3.53, "r²SCAN in VASP": 3.89}, "agreement": "r²SCAN, PBEsol, RPBE and optB86b-vdW put the migration barrier from 2.75 to 3.08 eV, a spread of 11% of r²SCAN's value."}, "rates": {"about": "Each is log₁₀ of a rate in s⁻¹, as ν exp(−E/kT) with that functional's energy. ν is 3.3 THz, the frequency in a sine-shaped well of the limiting hop's r²SCAN height, length and mass. That leaves out the entropy and the number of equivalent hops, which can add two or more decades, and an error of 0.1 eV is 0.75 decades at 400 °C.", "one pair's passages over the highest saddle": {"100 °C": {"r²SCAN": -29.1, "PBEsol": -28.0, "RPBE": -24.7, "optB86b-vdW": -26.0}, "400 °C": {"r²SCAN": -10.5, "PBEsol": -10.0, "RPBE": -8.1, "optB86b-vdW": -8.8}, "800 °C": {"r²SCAN": -1.9, "PBEsol": -1.6, "RPBE": -0.4, "optB86b-vdW": -0.9}}}, "the lowest form, in r²SCAN": {"form": "The guest is on a site of Rh, 0.09 Å from its centre. Empty site: Rh (2.8 Å from the guest).", "guest's nearest atoms' distances, Å": {"Si": [2.41, 2.41, 2.43, 2.46, 2.46, 2.47], "Rh": [2.91, 3.0, 3.0, 3.09, 3.09]}, "guest's Bader charge, e": -1.55, "guest's Bader volume, Å³": 20.9, "guest's moment, μB": 0.0, "relaxation volume, Å³": -3.0, "atoms around the guest (x y z from it, Å)": "Si 1.65 1.53 -0.85; Si 1.65 -1.53 -0.85; Si 0.98 0.00 2.22; Si -1.11 1.55 1.55; Si -1.11 -1.55 1.55; Si -1.85 0.00 -1.65; Rh -2.84 0.00 0.62; Rh -0.10 1.56 -2.56; Rh -0.10 -1.56 -2.56; Rh -0.09 3.09 0.02; Rh -0.09 -3.09 0.02"}, "the highest saddle, in r²SCAN": {"on a hop in which": "the guest moves 2.69 Å", "guest's nearest atoms' distances, Å": {"Si": [2.25, 2.28, 2.31, 2.75, 2.84]}, "guest's Bader charge, e": -1.7, "guest's Bader volume, Å³": 23.9, "guest's moment, μB": 0.0, "relaxation volume, Å³": -0.4, "atoms around the guest (x y z from it, Å)": "Si 0.33 1.61 -1.54; Si 0.17 -1.90 -1.26; Si -0.45 -0.30 2.25; Si -2.33 1.04 1.01; Si 2.13 -0.26 -1.86; Si -2.39 -1.75 1.02; Rh -1.44 2.78 -0.39; Rh 1.35 2.92 0.21; Rh 1.29 1.31 2.71; Si -0.44 2.85 1.84; Si 3.02 1.25 1.05"}, "path": {"about": "Energies here are r²SCAN's with the quicker settings, over form A, which is the lowest with the final ones. These hops can be repeated without end, and each round advances the guest by 2.77 Å along [1 0 0] on average.", "forms": {"A": {"energy, eV": 0.0, "form": "The guest is on a site of Rh, 0.09 Å from its centre. Empty site: Rh (2.8 Å from the guest)."}, "B": {"energy, eV": 0.02, "form": "The guest is on a site of Rh, 0.06 Å from its centre. Empty site: Rh (2.8 Å from the guest)."}, "C": {"energy, eV": 0.14, "form": "The guest is on a site of Rh, 0.0 Å from its centre. Empty site: Rh (4.2 Å from the guest)."}, "D": {"energy, eV": 0.05, "form": "The guest is on a site of Rh, 0.03 Å from its centre. Empty site: Rh (3.1 Å from the guest)."}, "E": {"energy, eV": 0.14, "form": "The guest is on a site of Rh, 0.01 Å from its centre. Empty site: Rh (4.2 Å from the guest)."}}, "hops": [{"from": "A", "to": "B", "in which": "the guest moves 2.69 Å", "top, eV": 3.09}, {"from": "B", "to": "C", "in which": "an atom of Rh moves 3.16 Å", "top, eV": 2.96}, {"from": "C", "to": "D", "in which": "an atom of Rh moves 2.73 Å", "top, eV": 2.81}, {"from": "D", "to": "E", "in which": "an atom of Rh moves 2.73 Å", "top, eV": 2.78}, {"from": "E", "to": "A", "in which": "an atom of Rh moves 3.16 Å", "top, eV": 2.98}]}, "run_times": ["r²SCAN relaxation of the perfect supercell, in our DFT code (96 atoms): 36 s on 16 vCPUs (AMD EPYC).", "r²SCAN single points at the full cutoff, on the fine mesh with a search for lower electronic states, and on the coarse mesh, in our DFT code, 10 runs (95 to 96 atoms): 32 to 96 s each on one H100.", "single points in PBEsol, RPBE, optB86b-vdW, in our DFT code, 4 runs (95 to 96 atoms): 9 to 31 s each on one H100.", "relaxations of a reference crystal or molecule in each functional, in our DFT code, 8 runs (1 to 8 atoms): 8 to 162 s each on 8 vCPUs (AMD EPYC, AMD EPYC 9755, Intel Xeon).", "a search for forms and paths with the learned potential PET-OMat-S 1.0, which only proposes structures (95 atoms): 393 s on 8 vCPUs (AMD EPYC).", "a stretch of the search for the lowest path, which is many r²SCAN relaxations and elastic bands, in our DFT code (95 atoms): 240 s on one H100.", "a search for single sites' forms with the learned potential PET-OMat-S 1.0, which only proposes structures, 2 runs (95 to 96 atoms): 37 to 259 s each on 4 vCPUs (AMD EPYC).", "r²SCAN relaxations of one site, in our DFT code, 2 runs (95 to 96 atoms): 76 to 94 s each on 8 vCPUs (AMD EPYC, AMD EPYC 9755)."]}